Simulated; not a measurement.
{"formula": "NdRhSi3", "space_group": "I4mm", "property": "plasma frequency and Fermi velocity", "method": {"name": "r²SCAN", "program": "Our DFT code and BoltzTraP2 26.3.1", "known_error": "In our tests on 28 metals, its plasma frequencies missed the measured ones by 13% in the median and were mostly too high, most of all in the magnets Fe and FeSn, at 1.7 and 2.6 times the measured."}, "notes": ["BoltzTraP2 interpolated the bands from 556 irreducible k-points. The sums over the Fermi surface are at 300 K, without spin–orbit coupling. The plasma frequency is Drude's, unscreened. All electrons are taken to have one mean free path λ, which isn't calculated. Correlations that make electrons heavier are left out.", "The remaining notes are on the crystal's structure and ground state.", "Nd is calculated as trivalent, with its 4f electrons held in the core, so their moment and levels are left out. Its PAW file is pslibrary's, regenerated with an added f projector that was set by agreement with VASP."], "structure": {"cell": {"a": 4.226, "c": 9.814}, "sites": [["Nd", "2a", 0, 0, 0], ["Rh", "2a", 0, 0, 0.3448], ["Si", "2a", 0, 0, 0.5856], ["Si", "4b", 0, 0.5, 0.2366]], "relaxed_in": "r²SCAN", "starting_structure": "a calculated one from the Materials Project"}, "values": {"plasma_frequency_eV": 4.29, "rms_fermi_velocity_1e5_m_per_s": 6.16, "resistivity_times_mean_free_path_1e-16_ohm_m2": 17.7, "lowest_plasma_frequency_eV": 3.82, "highest_plasma_frequency_eV": 4.51, "resistivity_times_mean_free_path_along_best_axis_1e-16_ohm_m2": 16.6, "resistivity_times_mean_free_path_along_worst_axis_1e-16_ohm_m2": 20.6}, "ground_state": {"method": "r²SCAN", "program": "our DFT code", "energy_above_hull_meV_per_atom": 0, "magnetic_order_without_4f_moments": "none"}, "notes_on_the_results": {"notes": ["The plasma frequency is 4.51 eV in the ab plane and 3.82 along c, with a root mean square of 4.29. On their own k-mesh, these sums have 0.33 states per eV and atom at the Fermi level.", "The resistivity times λ is 16.6 × 10⁻¹⁶ Ω m² in the ab plane and 20.6 along c, with a harmonic mean of 17.7."]}, "run_times": {"this_property": ["Our DFT code, r²SCAN single point with band energies, 4 runs (5 atoms, 512 k-points): from 10 s (bands at 89 k-points) to 19 s (bands at 320 k-points) on 4 vCPUs (AMD EPYC), summing to 57 s.", "Our DFT code, r²SCAN single point with band energies (5 atoms, 512 k-points, bands at 556 k-points): 14 s on 16 vCPUs (AMD EPYC).", "BoltzTraP2, band interpolation and Boltzmann transport, 3 runs (5 atoms, 3 bands): from 9 s (556 irreducible k-points) to 10 s (210 irreducible k-points) on 4 vCPUs (AMD EPYC), summing to 29 s.", "Together these used 9.5 vCPU-minutes."]}}